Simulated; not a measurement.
{"material": "amorphous SiO₂/largely crystalline HfO₂ with an oxide layer of 75% Y and 25% Sc", "family": "dipole layers between amorphous silica and largely crystalline hafnia", "design": {"dopant": "Y", "codopant": "Sc", "share": 25}, "added_cations_1e14_per_cm2": {"Sc": 1.81, "Y": 5.44}, "method": "Learned potentials made this structure. NEP89 quenched the two films, and PET-MAD relaxed them, and then, with every mass set to 25 u, melted the middle of the stack at 5000 K, held it at 3200 K for 4.5 ps, cooled it to 1400 K in 9 ps and then to 100 K, and relaxed it. r²SCAN at 500 eV (PAW, Γ point, dipole correction) then relaxed it for up to 12 steps, towards 0.12 eV/Å. Atoms tagged 0 stayed where the potentials put them, and those tagged 2 moved as one body. The undoped stacks' and crystalline oxides' values were calculated beforehand in the DFT code, with the same PAW files. A threshold shift is the vacuum step of a blank, which is the same stack with a layer of HfO₂, less this stack's.", "check_against_measurements": "This method missed its check: for six elements, differences between mean shifts were 0.32 V off, where 0.25 was allowed and predicting no change gives 0.44. That supports a large change's direction, and not its size. The other quantities are unchecked. Measured with Sc alone, in other stacks: −0.05 V for a whole film of its oxide, with fixed charge taken out (Adachi et al., ECS Transactions 11(4), 157, 2007). Measured with Y alone, in other stacks: −0.14 V for 0.1 nm of its oxide, and −0.22 V for 0.7 nm (Zheng et al., IEEE Transactions on Electron Devices, 2022).", "limits": "There is no silicon channel, gate metal or fixed charge, and the layer was put at the interface by hand. The potentials have no explicit long-range electrostatics. PET-MAD's energies favour large dipoles more than r²SCAN's do, so it probably exaggerates differences between layers. The slab's free faces can set its gap. The melt's height is fixed by an assumed volume for each oxide, which the added thickness mostly repeats.", "note": "This is one small glass. Its step scatters from glass to glass by 0.6 to 1.2 V, depending on the layer, so only the mean of many is a prediction. A state's shares are as the DFT code divides it among the atoms, and another division would give other shares.", "zero_of_the_shifts": "The blank only adds HfO₂ to HfO₂, which should shift nothing, yet its vacuum step lies 0.26 ± 0.05 V from that of the stack with no layer, for an unknown cause. So the zero of these shifts is unsure by about that much, and those from the blank were mostly more negative than the measured ones.", "threshold_shift_of_all_cells_V": {"mean": -0.371, "standard_error": 0.071, "cells": 128, "mean_from_the_stack_with_no_layer": -0.106}, "r2SCAN": {"vacuum_step_hafnia_less_silica_eV": -0.634, "slab_gap_eV": 4.464, "highest_filled_state_shares": {"Si": 0.0, "O": 0.95, "Hf": 0.05, "Sc": 0.0, "Y": 0.0}, "lowest_empty_state_shares": {"Si": 0.04, "O": 0.53, "Hf": 0.12, "Sc": 0.03, "Y": 0.27}, "threshold_shift_V": -0.894, "largest_force_left_eV_per_angstrom": 0.107, "dopants": {"Sc": {"effective_coordination_number": 3.89, "oxygen_bond_angstrom": 1.991, "share_of_its_oxygens_on_Si": 0.88, "share_of_its_oxygens_on_Hf": 0.12}, "Y": {"effective_coordination_number": 5.15, "oxygen_bond_angstrom": 2.265, "share_of_its_oxygens_on_Si": 0.55, "share_of_its_oxygens_on_Hf": 0.55}}, "Si_O_Si_bridges": 38, "oxygens_on_one_Si": 20, "O_O_bonds": 0}, "structure_from_the_learned_potentials": {"cell_angstrom": [10.5, 10.5, 29.0], "elements": "Si O O O O O O O O O Si O Si O O Si Si Si O O O O Si O O O O O Si O O Si O O O Si Si O O O O O O O O Si O Si O O Si Si Si O Si Si Si Si O O Si O O Si O O O Si O O Si O O O Hf Hf Hf O O Hf Hf O O O O Hf O O O Hf O O Hf O O O Hf O O Hf Hf Hf O Hf O O O O Hf O Hf O O O Hf Hf O O O O Hf O Hf O Hf O O O O Hf O O O O O O O Hf O O O O Hf Hf Sc O Y O O Y O Y O O O Y O O Y Sc O O O Y", "tags": "10111111100010110000100100100100111111000100100010111111100011001100011121121111111122221112121212122121122122222111212221212212122211211121122211111111111111111111", "positions_angstrom": [[7.323, 4.873, 13.438], [1.604, 3.578, 8.548], [9.135, 1.617, 9.504], [0.849, 2.519, 10.675], [7.969, 5.134, 11.936], [7.905, 9.937, 9.998], [6.73, 1.483, 11.526], [5.32, 4.619, 10.422], [5.308, 9.817, 10.771], [5.848, 6.997, 8.911], [1.526, 3.075, 7.015], [8.261, 9.441, 5.284], [0.493, 0.497, 13.184], [1.726, 1.472, 6.95], [10.12, 6.534, 11.68], [10.216, 9.224, 15.309], [8.939, 3.014, 5.93], [4.393, 4.19, 6.957], [9.164, 0.213, 7.407], [5.529, 4.785, 5.899], [4.246, 1.586, 9.992], [5.599, 0.946, 6.113], [9.341, 0.075, 5.79], [9.938, 0.13, 14.401], [7.541, 5.536, 7.468], [2.897, 3.779, 6.352], [1.332, 9.743, 12.695], [0.413, 10.182, 5.528], [8.28, 0.438, 8.728], [2.389, 7.211, 12.214], [4.138, 5.215, 8.19], [7.196, 8.347, 5.916], [9.839, 4.541, 9.987], [7.195, 9.769, 12.664], [0.452, 10.367, 9.98], [10.338, 1.272, 10.512], [1.509, 9.302, 9.385], [5.709, 4.851, 13.324], [1.435, 9.415, 7.768], [3.192, 10.084, 5.879], [8.231, 4.339, 5.227], [9.852, 0.992, 12.07], [5.116, 2.912, 7.653], [6.744, 0.899, 8.442], [8.333, 6.659, 9.704], [7.1, 5.345, 5.909], [7.702, 2.66, 6.954], [7.386, 6.855, 8.412], [2.921, 9.756, 10.121], [7.171, 6.848, 5.228], [0.863, 3.977, 9.936], [4.848, 5.832, 9.495], [6.011, 0.551, 16.508], [7.957, 3.425, 13.98], [4.307, 0.046, 9.65], [9.038, 5.719, 10.842], [6.834, 10.343, 11.214], [1.708, 10.411, 6.511], [7.702, 8.119, 7.446], [9.097, 1.572, 5.138], [2.98, 1.915, 14.031], [3.938, 2.388, 12.825], [4.488, 10.1, 8.108], [6.295, 1.896, 7.251], [1.34, 7.744, 9.79], [10.043, 7.97, 14.364], [5.653, 8.899, 5.934], [4.717, 10.113, 6.499], [10.487, 3.394, 6.441], [1.809, 5.12, 10.604], [2.238, 6.686, 10.67], [3.769, 6.818, 10.2], [4.788, 5.971, 23.861], [1.254, 5.778, 20.239], [0.061, 5.84, 18.572], [6.227, 9.474, 22.335], [2.848, 4.338, 19.731], [7.856, 5.842, 14.688], [1.593, 4.217, 18.133], [0.301, 2.448, 18.388], [2.547, 7.962, 19.638], [6.713, 2.509, 20.079], [7.072, 1.127, 15.467], [3.65, 6.272, 19.517], [2.346, 5.973, 23.81], [0.976, 2.473, 22.329], [10.039, 9.473, 23.861], [5.112, 0.724, 22.043], [5.376, 6.533, 15.68], [7.7, 0.445, 19.72], [1.172, 9.578, 20.219], [10.361, 7.723, 22.047], [4.531, 6.332, 17.516], [5.113, 7.722, 22.048], [10.454, 2.896, 16.41], [10.362, 4.224, 22.045], [3.318, 9.29, 15.904], [2.346, 2.474, 23.803], [6.432, 7.359, 17.878], [8.892, 4.222, 23.438], [6.23, 2.473, 22.34], [7.733, 4.411, 19.691], [10.039, 5.973, 23.861], [7.28, 7.724, 19.666], [3.509, 8.109, 14.394], [5.112, 4.222, 22.047], [2.388, 0.721, 21.848], [1.52, 5.284, 14.166], [0.977, 5.974, 22.335], [2.346, 9.477, 23.808], [3.64, 4.221, 23.436], [7.597, 2.476, 23.817], [7.64, 4.219, 21.854], [9.395, 1.122, 18.854], [5.413, 2.64, 18.355], [1.503, 4.349, 15.928], [7.64, 0.728, 21.854], [1.326, 2.528, 20.206], [7.639, 7.723, 21.853], [4.787, 9.472, 23.859], [3.64, 0.721, 23.433], [10.242, 5.48, 16.599], [6.226, 5.972, 22.337], [4.739, 1.539, 16.805], [3.641, 7.721, 23.437], [7.597, 9.476, 23.808], [8.676, 9.171, 19.36], [2.39, 4.225, 21.849], [3.695, 9.579, 19.657], [8.891, 7.722, 23.437], [10.04, 2.472, 23.858], [10.361, 0.722, 22.043], [4.441, 4.365, 18.25], [9.574, 3.947, 19.073], [4.788, 2.47, 23.862], [7.073, 3.884, 17.812], [3.882, 2.364, 19.678], [2.646, 0.704, 19.813], [7.597, 5.974, 23.81], [8.746, 6.303, 19.25], [6.434, 5.891, 20.248], [2.389, 7.723, 21.853], [0.977, 9.473, 22.333], [8.892, 0.722, 23.438], [0.63, 6.815, 13.273], [3.4, 0.337, 14.411], [3.377, 9.306, 12.546], [6.65, 0.722, 18.04], [3.437, 8.071, 17.515], [7.134, 7.758, 15.828], [2.86, 3.013, 15.208], [8.566, 4.083, 16.083], [1.563, 0.828, 18.121], [0.918, 7.649, 18.411], [5.496, 9.558, 16.088], [7.911, 1.202, 13.537], [6.371, 9.468, 20.271], [9.069, 9.124, 16.455], [10.486, 9.639, 18.238], [5.115, 2.828, 11.288], [1.201, 9.414, 16.004], [3.056, 5.59, 16.293], [1.406, 1.761, 13.526], [3.91, 5.779, 14.247]]}, "structure_after_r2SCAN": {"cell_angstrom": [10.5, 10.5, 29.0], "elements": "Si O O O O O O O O O Si O Si O O Si Si Si O O O O Si O O O O O Si O O Si O O O Si Si O O O O O O O O Si O Si O O Si Si Si O Si Si Si Si O O Si O O Si O O O Si O O Si O O O Hf Hf Hf O O Hf Hf O O O O Hf O O O Hf O O Hf O O O Hf O O Hf Hf Hf O Hf O O O O Hf O Hf O O O Hf Hf O O O O Hf O Hf O Hf O O O O Hf O O O O O O O Hf O O O O Hf Hf Sc O Y O O Y O Y O O O Y O O Y Sc O O O Y", "tags": "10111111100010110000100100100100111111000100100010111111100011001100011121121111111122221112121212122121122122222111212221212212122211211121122211111111111111111111", "positions_angstrom": [[7.486, 4.771, 13.374], [1.604, 3.578, 8.548], [9.121, 1.624, 9.51], [0.825, 2.561, 10.683], [8.053, 5.07, 11.854], [7.923, 9.898, 9.958], [6.792, 1.429, 11.481], [5.335, 4.658, 10.421], [5.326, 9.798, 10.749], [5.848, 6.997, 8.911], [1.526, 3.075, 7.015], [8.261, 9.441, 5.284], [0.597, 0.443, 13.12], [1.726, 1.472, 6.95], [10.184, 6.511, 11.65], [10.369, 9.185, 15.251], [8.939, 3.014, 5.93], [4.393, 4.19, 6.957], [9.164, 0.213, 7.407], [5.529, 4.785, 5.899], [4.314, 1.597, 9.971], [5.599, 0.946, 6.113], [9.341, 0.075, 5.79], [10.073, 0.084, 14.358], [7.541, 5.536, 7.468], [2.897, 3.779, 6.352], [1.391, 9.669, 12.618], [0.413, 10.182, 5.528], [8.28, 0.438, 8.728], [2.407, 7.192, 12.192], [4.138, 5.215, 8.19], [7.196, 8.347, 5.916], [9.87, 4.588, 9.884], [7.252, 9.704, 12.619], [0.479, 10.414, 9.932], [10.353, 1.293, 10.49], [1.523, 9.32, 9.381], [5.877, 4.702, 13.277], [1.435, 9.415, 7.768], [3.192, 10.084, 5.879], [8.231, 4.339, 5.227], [9.924, 0.953, 12.045], [5.116, 2.912, 7.653], [6.744, 0.899, 8.442], [8.35, 6.687, 9.692], [7.1, 5.345, 5.909], [7.702, 2.66, 6.954], [7.386, 6.855, 8.412], [2.936, 9.78, 10.105], [7.171, 6.848, 5.228], [0.874, 3.998, 9.92], [4.838, 5.848, 9.488], [6.234, 0.465, 16.434], [8.158, 3.341, 13.891], [4.33, 0.056, 9.644], [9.09, 5.731, 10.79], [6.867, 10.293, 11.186], [1.708, 10.411, 6.511], [7.702, 8.119, 7.446], [9.097, 1.572, 5.138], [3.111, 1.822, 13.942], [4.056, 2.332, 12.749], [4.488, 10.1, 8.108], [6.295, 1.896, 7.251], [1.334, 7.767, 9.785], [10.085, 7.923, 14.326], [5.653, 8.899, 5.934], [4.717, 10.113, 6.499], [10.487, 3.394, 6.441], [1.833, 5.126, 10.582], [2.229, 6.698, 10.653], [3.755, 6.843, 10.166], [5.195, 5.89, 23.714], [1.626, 5.697, 20.093], [0.4, 5.759, 18.45], [6.634, 9.393, 22.187], [3.2, 4.264, 19.58], [8.079, 5.753, 14.573], [1.924, 4.143, 17.989], [0.637, 2.355, 18.247], [2.893, 7.891, 19.473], [7.08, 2.436, 19.946], [7.324, 1.004, 15.408], [4.005, 6.206, 19.357], [2.753, 5.892, 23.663], [1.383, 2.392, 22.182], [10.445, 9.392, 23.714], [5.519, 0.643, 21.896], [5.622, 6.561, 15.495], [8.032, 0.365, 19.583], [1.556, 9.513, 20.076], [10.768, 7.642, 21.899], [4.853, 6.263, 17.356], [5.52, 7.641, 21.9], [10.733, 2.832, 16.293], [10.769, 4.143, 21.898], [3.525, 9.226, 15.814], [2.753, 2.392, 23.655], [6.768, 7.263, 17.715], [9.299, 4.14, 23.291], [6.636, 2.392, 22.192], [8.1, 4.336, 19.562], [10.445, 5.891, 23.714], [7.628, 7.644, 19.513], [3.68, 8.062, 14.294], [5.519, 4.141, 21.9], [2.795, 0.64, 21.7], [1.737, 5.243, 14.069], [1.384, 5.893, 22.188], [2.753, 9.396, 23.66], [4.047, 4.139, 23.288], [8.004, 2.394, 23.67], [8.047, 4.137, 21.707], [9.714, 1.05, 18.7], [5.753, 2.582, 18.238], [1.775, 4.287, 15.821], [8.047, 0.647, 21.707], [1.688, 2.446, 20.05], [8.046, 7.642, 21.706], [5.194, 9.391, 23.711], [4.047, 0.64, 23.286], [10.531, 5.427, 16.472], [6.633, 5.89, 22.19], [5.012, 1.514, 16.705], [4.048, 7.64, 23.289], [8.004, 9.395, 23.66], [9.032, 9.1, 19.283], [2.797, 4.143, 21.701], [4.046, 9.513, 19.438], [9.298, 7.641, 23.29], [10.447, 2.39, 23.711], [10.768, 0.641, 21.896], [4.783, 4.301, 18.105], [9.934, 3.866, 18.964], [5.194, 2.389, 23.714], [7.414, 3.821, 17.686], [4.245, 2.303, 19.562], [3.008, 0.634, 19.654], [8.004, 5.893, 23.662], [9.097, 6.224, 19.127], [6.799, 5.814, 20.106], [2.796, 7.641, 21.705], [1.384, 9.392, 22.186], [9.299, 0.641, 23.29], [0.693, 6.733, 13.269], [3.545, 0.251, 14.29], [3.445, 9.256, 12.475], [6.901, 0.621, 17.947], [3.697, 7.962, 17.366], [7.417, 7.709, 15.652], [3.023, 2.866, 15.15], [8.863, 4.009, 15.978], [1.903, 0.74, 17.963], [1.23, 7.568, 18.295], [5.67, 9.503, 15.996], [8.022, 1.143, 13.462], [6.718, 9.378, 20.123], [9.275, 9.094, 16.438], [10.806, 9.558, 18.138], [5.221, 2.832, 11.257], [1.382, 9.323, 15.879], [3.38, 5.479, 16.147], [1.544, 1.691, 13.419], [4.119, 5.783, 14.114]]}, "run_times": ["melt and quench of 2 cells with the learned potential PET-MAD, 64 runs (164 atoms): 2,374 to 6,176 s each on 4 vCPUs (AMD EPYC, Intel Xeon).", "r²SCAN relaxation, 128 runs (164 atoms): 116 to 1,543 s each on 16 vCPUs (AMD EPYC, Intel Xeon).", "HSE06 single point, 4 runs (164 atoms): 417 to 856 s each on 16 vCPUs (AMD EPYC, Intel Xeon)."]}